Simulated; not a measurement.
{"formula": "Cs6HgBr5", "space_group": "C2/m", "property": "magnetic ground state among collinear orders", "method": {"name": "r²SCAN+rVV10", "program": "dft", "known_error": "On insulators without a U in our tests, it told rightly whether a magnet has a net moment or is an antiferromagnet in 124 of 135, missed measured ordered moments by 0.4 μB on average, and gave an order to 9 of 22 that really have none. Its competing phases and elements may have used any of our builds. Put on one zero, their energies agreed within 0.13 meV per atom in nine of ten, but about one magnetic run in fifty ended in another state."}, "notes": ["The moments are spins alone, and a site's is that within a sphere whose radius is about 0.4 of its atom's shortest bond.", "The values with spin–orbit coupling rest on a further run, with no atom moved and the spins started along c. All the others leave it out."], "caution": "Some of these results are doubtful; see the notes after them.", "values": {"magnetic_order": "antiferromagnetic", "kind_of_order_is_decided_in_this_method": true, "net_moment_μB_per_formula_unit": 0.0, "site_moments_μB": {"Hg": [0.24, -0.24]}, "with_spin_orbit": {"sizes_of_spin_moments_μB": {"Hg": 0.22}}, "without_it_on_the_same_k_points": {"sizes_of_spin_moments_μB": {"Hg": 0.24}}, "list_of_orders": [{"order": "the ground state's order (spins opposed in all of the Hg–Hg pairs at 8.76 Å and none at 8.84 Å)", "energy_meV_per_magnetic_atom": -1.4}, {"order": "spins opposed in all of the Hg–Hg pairs at 8.76 Å and all at 8.84 Å", "energy_meV_per_magnetic_atom": -1.3}, {"order": "spins opposed in none of the Hg–Hg pairs at 8.76 Å and half at 8.84 Å", "energy_meV_per_magnetic_atom": -0.9}, {"order": "spins opposed in all of the Hg–Hg pairs at 8.76 Å and half at 8.84 Å", "energy_meV_per_magnetic_atom": -0.4}, {"order": "parallel spins", "energy_meV_per_magnetic_atom": 0}]}, "structure": {"cell": {"a": 9.281, "b": 15.047, "c": 8.763, "beta": 108}, "sites": [["Cs", "4i", 0.2708, 0, 0.7558], ["Cs", "8j", 0.2358, 0.3277, 0.7377], ["Hg", "2a", 0, 0, 0], ["Br", "2d", 0, 0.5, 0.5], ["Br", "4g", 0, 0.3219, 0], ["Br", "4h", 0, 0.1558, 0.5]], "relaxed_in": "r²SCAN+rVV10", "starting_structure": "a calculated one from the Alexandria database"}, "ground_state": {"method": "r²SCAN+rVV10", "program": "dft", "energy_above_hull_meV_per_atom": 111}, "notes_on_the_results": {"notes": ["By their coarse meshes of k-points, the list's energies can be several meV off.", "Spins are opposed in all of the Hg–Hg pairs at 8.76 Å and in none at 8.84 Å. The spins form alternating (001) layers, 8.3 Å apart. With its spins parallel, the net moment is 1.00 μB per formula unit, which counts the spin outside the spheres too.", "This is the lowest state found from seven collinear starts. The list's distances and energies, per Hg, are from rougher runs with fewer k-points, on the structure relaxed from parallel spins. With the full k-points, and relaxed only where that promised a gain, this state lies 1.3 meV per Hg below parallel spins. Relaxing this order promised next to no gain, so its structure is the one to which the parallel start relaxed. The list leaves out further states, from +0.8 up.", "In r²SCAN+rVV10, a gap as narrow as this crystal's is often half the real one, or less."]}}